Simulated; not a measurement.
{"formula": "AgIn3P2Se2", "space_group": "P-4m2", "property": "electric field gradients and quadrupole couplings", "method": {"name": "r²SCAN+rVV10", "program": "dft", "known_error": "In our tests on 74 crystals, 83 quadrupole couplings of various elements lay typically 10% from the measured ones, and within 25% four times in five, though small ones can be far off."}, "notes": ["The gradients are for atoms at rest. Vzz is the tensor's principal value of largest size. A coupling is the size of eQVzz/h, for the isotope's tabulated quadrupole moment Q (Stone, IAEA, INDC(NDS)-0833, 2021). A site's number counts its element's sites in the structure's order.", "Spin–orbit coupling is left out, which can move the gradients at and beside In. In our tests it moved some heavy elements' by next to nothing, and Bi's in Bi₂Se₃ by over half.", "The remaining notes are on the crystal's structure and ground state.", "r²SCAN+rVV10 puts Cu's and Ag's filled d levels too high, so such a compound's gap is typically 0.6 to 1.1 eV too narrow, and can close."], "caution": "Some of these results are doubtful; see the notes after them.", "values": {"sites": {"Ag": {"Vzz_1e21_V_per_m2": -4.09, "asymmetry": 0.0}, "In1": {"Vzz_1e21_V_per_m2": 0.35, "asymmetry": 0.0, "Vzz_axis": "along c", "isotope": "115In", "quadrupole_coupling_size_MHz": 6.46, "highest_NQR_line_MHz": 1.08}, "In2": {"Vzz_1e21_V_per_m2": -4.7, "asymmetry": 0.66, "Vzz_axis": "at right angles to c", "isotope": "115In", "quadrupole_coupling_size_MHz": 87.7, "highest_NQR_line_MHz": 14.1}, "P": {"Vzz_1e21_V_per_m2": 0.116, "asymmetry": 0.97}, "Se": {"Vzz_1e21_V_per_m2": -18.9, "asymmetry": 0.49}}}, "structure": {"cell": {"a": 4.173, "c": 12.184}, "sites": [["Ag", "1a", 0, 0, 0], ["In", "1d", 0, 0, 0.5], ["In", "2f", 0.5, 0.5, 0.2598], ["P", "2g", 0, 0.5, 0.3796], ["Se", "2g", 0, 0.5, 0.8686]], "relaxed_in": "r²SCAN+rVV10", "starting_structure": "a calculated one, made by putting other elements into a structure from the Materials Project or the Crystallography Open Database and relaxing it with the learned potential PET-OMat"}, "ground_state": {"method": "r²SCAN+rVV10", "program": "dft", "energy_above_hull_meV_per_atom": 12, "magnetic_order": "none"}, "notes_on_the_results": {"notes": ["By Löwdin's projections, In1's p orbital along the axis of Vzz holds 0.56 electrons, and the two across it 0.56 each on average; In2's p orbital along the axis of Vzz holds 0.57 electrons, and the two across it 0.52 each on average. These counts move charge from anions to cations, so they compare only between sites with like neighbours, and to about 0.03 electron. So small an imbalance says little about the gradient.", "Where the asymmetry is near 1, Vzz's sign and axis say little."]}, "run_times": {"this_property": ["r²SCAN+rVV10 single point with electric field gradients (8 atoms, 243 k-points): 8 s on 4 vCPUs (AMD EPYC).", "r²SCAN+rVV10 single point (8 atoms, 243 k-points): 32 s on 4 vCPUs (AMD EPYC).", "Together these used 2.7 vCPU-minutes."]}}